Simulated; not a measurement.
{"formula": "KAcCr2O8", "space_group": "P-3m1", "property": "refractive index and optical absorption", "method": {"name": "r²SCAN by independent particles, moved to HSE06's gap, without excitons, local fields, phonons or spin–orbit coupling", "program": "dft", "known_error": "In our tests on 54 crystals with direct gaps over 1.2 eV, it missed the refractive index measured below the gap by 3% on average, while Abbe numbers were about a quarter too high, and absorption near the edge was often only half the measured."}, "notes": ["The chromate ion also absorbs light below this gap, by an excitation within the ion, so the gap is no edge of absorption. The onsets and the Abbe number are then too high, and the index too low.", "The onsets share the error of HSE06's gap. We have no test on chromates, and in our tests on 35 oxides of other early transition metals with wide gaps, HSE06 lay 1.0 eV above the measured edge of absorption on average.", "The remaining notes are on the crystal's structure and ground state.", "In a chromate or an alkali metal's vanadate, the gap in r²SCAN can be too wide, as four were by 15 to 23% in our tests."], "values": {"refractive_index_at_long_wavelengths": 1.86, "electronic_permittivity": 3.47, "refractive_index_at_589_nm": 1.93, "refractive_index_at_589_nm_by_polarisation": {"across c": 1.91, "along c": 1.96}, "birefringence_at_long_wavelengths": 0.047, "birefringence_at_589_nm": 0.044, "abbe_number": 17, "onset_of_direct_absorption_at_1_per_μm_eV": 4.29, "onset_above_band_gap_eV": 0.01, "onset_of_direct_absorption_at_10_per_μm_eV": 4.37, "direct_absorption_at_589_nm_per_μm": 0, "efficiency_of_an_ideal_solar_cell_0.5_μm_thick_by_direct_absorption_percent": 0.0}, "structure": {"cell": {"a": 5.882, "c": 7.774}, "sites": [["K", "1a", 0, 0, 0], ["Cr", "2d", "1/3", "2/3", 0.2146], ["Ac", "1b", 0, 0, 0.5], ["O", "2d", "1/3", "2/3", 0.0099], ["O", "6i", 0.1801, 0.8199, 0.2863]], "relaxed_in": "r²SCAN", "starting_structure": "a calculated one from the Alexandria database"}, "ground_state": {"method": "r²SCAN", "program": "dft", "energy_above_hull_meV_per_atom": 30, "magnetic_order": "none"}, "notes_on_the_results": {"notes": ["Every transition is moved up by 1.11 eV, which makes the least direct gap 4.29 eV, as in HSE06. That is also its band gap.", "The transition across r²SCAN's least direct gap, at Γ, is weak: its Kane energy 2|p|²/m is 0.58 eV, as a mean over polarisations (0.56 across c and 0.62 along c). Several states lie at each end, and the Kane energy is summed over those at one end. The first transition at that point whose mean Kane energy is 1 eV or more lies 1.14 eV higher. But absorption is strong just above that gap, so the transition across the least direct gap doesn't describe the edge.", "Up to 11 eV, the mean ε₂, smoothed by 0.1 eV, has peaks of 6.6 at 4.7 eV, 4.6 at 6.4 eV and 5.5 at 7.8 eV."]}, "run_times": {"this_property": ["HSE06 single point with band energies (12 atoms, 36 k-points, bands at 4 k-points): 16 s on 16 vCPUs (AMD EPYC).", "r²SCAN single point with independent-particle optics, 2 runs (12 atoms, 100 k-points): 22 s (1 k-point for the optics, 44 empty bands) and 9.9 min (68 empty bands, k·p interpolation between the k-points) on 4 vCPUs (Intel Xeon).", "Together these used 45 vCPU-minutes."]}}